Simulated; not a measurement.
{"fragment": "SiHI", "formula": "SiHI", "face": "Mo(111)", "about": "Part of a network of reactions for the thermal atomic layer deposition of Mo on itself. The slab was cut from the crystal at rev-vdW-DF2's lattice (a = 3.149 Å), and is 9.7 Å thick, with its lowest 50% of atoms held. In rev-vdW-DF2 its surface energy is 8% above that of the lowest face that was tried, (110). In rev-vdW-DF2's tests of this slab with Cl, CO and an adatom, a finer k-mesh than the energies' moved an energy of adsorption by up to 0.03 eV (1.5%), a wider cell (where the site was the same) by 0.010 eV (0.6%), and more held layers by 0.06 eV (3.7%), where the percentages are of those energies' mean size.", "method": "Plane-wave PAW DFT. rev-vdW-DF2 made the structures and vibrations, from starts that learned potentials proposed, and r²SCAN+rVV10, optB88-vdW and RPBE are single points on those structures. optB88-vdW is close kin to rev-vdW-DF2, so their agreement shows little, and RPBE has no dispersion, so it binds large fragments too weakly. A star marks what is adsorbed. Each fragment is alone in its cell on a clean face, where a film that grows is crowded and rough. Energies are electronic, with no zero-point energy unless they say so. The slab is Mo84, with its lowest 42 atoms held, in a cell of 1.20 nm² by 25 Å, with a dipole correction. Its k-mesh is 2×2 shifted for structures and 3×3 shifted for energies, which are extrapolated from a Gaussian smearing of 0.2 eV. Each energy had a search for lower electronic states. rev-vdW-DF2's also tested for a magnet, and the other methods have spin only where it found one. Free molecules and solids were relaxed in rev-vdW-DF2 too, in cells and meshes of their own, and each method has one cutoff for them and the slab. Atoms count as bonded within 1.22 times the sum of their covalent radii plus 0.1 Å, and hollows of different stacking aren't told apart. Wavenumbers are with the slab held still, so by the reduced mass the stretch of a bond to one of its atoms is too low, by up to about half where that atom is much the lighter.", "search": "The learned potential PET-MAD relaxed 40 starts, which were made by docking it at random sites. Another learned potential relaxed 96 more starts. DFT relaxed 2 of the proposed structures.", "known_errors": ["Against 9 binding energies of H, O and small molecules on Ru, Rh and Ir, derived from measurements, the mean absolute error was 0.33 eV (29% of the mean size) in rev-vdW-DF2, 0.49 (43%) in r²SCAN+rVV10, 0.33 (29%) in optB88-vdW and 0.29 (25%) in RPBE. In rev-vdW-DF2, all of them were too strong. RPBE's error is mostly that of NH₃ and two alkanes, which it binds too weakly or not at all. In rev-vdW-DF2, 7 differences between them of over 0.2 eV (0.61 on average) were 25% off, and 100% had the right sign. So rev-vdW-DF2 missed our pass mark (0.2 eV and 25%, with differences under 50% off and 85% right in sign). Trends between faces are barely tested. No measured case had a halogen, a precursor or a large ligand, or was on Mo or a compound.", "A random 75 early fragments were searched again, about three times as hard and from another seed. In rev-vdW-DF2 that found a state over 0.1 eV lower (3% of a mean formation energy) in 6 of them, by at most 0.8 eV. The larger ones among them had had about 50 to 65 starts on PET-MAD, where later ones have 112."], "first_starts_that_became_something_else_on_PET-MAD": {"H* + I* + Si*": 22, "SiH* + I*": 18}, "outcome": "No minimum was found in which it stays whole. In rev-vdW-DF2 the lowest of its starts relaxed to SiH* + I*.", "run_times": ["a search for a fragment's poses with the learned potential PET-MAD (87 atoms): 237 s on 16 vCPUs (Intel Xeon).", "relaxations with a learned potential, and not DFT (87 atoms): 11 s on one shared H100.", "rev-vdW-DF2 relaxation of a slab, 3 runs (84 to 87 atoms): 71 to 167 s each on 16 vCPUs (AMD EPYC, Intel Xeon).", "rev-vdW-DF2 single point on a slab, with a search for lower electronic states, 2 runs (84 atoms): 55 to 929 s each on 16 vCPUs (AMD EPYC, Intel Xeon).", "r²SCAN+rVV10 single point on a slab, with a search for lower electronic states (84 atoms): 183 s on 16 vCPUs (AMD EPYC).", "optB88-vdW single point on a slab, with a search for lower electronic states (84 atoms): 81 s on 16 vCPUs (Intel Xeon).", "RPBE single point on a slab, with a search for lower electronic states (84 atoms): 168 s on 16 vCPUs (Intel Xeon)."]}